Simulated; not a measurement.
{"formula": "Sc4In2O9", "space_group": "P-3c1", "property": "Seebeck coefficient against doping and temperature", "of": {"carriers": "holes"}, "method": {"name": "Boltzmann equation at a constant relaxation time, on HSE06's bands with spin–orbit coupling, as our own script fitted them to its levels and r²SCAN's", "program": "The DFT code and BoltzTraP2 26.3.1", "known_error": "In our only tests with gaps over 1 eV in r²SCAN, on three oxides and TiCoSb, whose gaps reach 2.2 eV, it fell short of all 14 measured coefficients, typically by a third. Our checks add no k-points between the lines that a note describes, so a value can occasionally be off by several times what they show, above all where many bands cross near an edge, as in a supercell."}, "notes": ["Each mass is that of one parabolic band with as many holes and the same conductivity or Seebeck coefficient.", "The values without an axis are for grains of all orientations side by side.", "While one sign of carrier conducts, the coefficient depends on how the relaxation time changes with energy, and not on its length. The second set of values has scattering in proportion to the density of states, which in doped crystals missed measurements by more, nearly always falling short, and sometimes had the wrong sign.", "Doping only moves the Fermi level in the static crystal's bands, which is crude at 10²¹ per cm³. Phonon drag and polarons are left out, and whether the crystal can be so doped or so heated isn't calculated.", "The remaining notes are on the crystal's structure and ground state.", "The gap in r²SCAN is typically 20 to 30% too narrow, by our tests."], "caution": "Some of these results are doubtful; see the notes after them.", "values": {"net_doping_per_cm3": [1e+18, 1e+19, 1e+20, 1e+21], "seebeck_coefficient_microvolt_per_K": {"300 K": [737, 539, 343, 161], "600 K": [821, 622, 424, 230], "900 K": [864, 665, 467, 270]}, "seebeck_coefficient_with_scattering_by_density_of_states_microvolt_per_K": {"300 K": [682, 484, 288, 110], "600 K": [772, 573, 376, 184], "900 K": [825, 627, 429, 234]}, "seebeck_coefficient_by_axis_microvolt_per_K": {"a": {"300 K": [733, 535, 338, 154], "600 K": [811, 613, 415, 220], "900 K": [853, 655, 456, 260]}, "c": {"300 K": [757, 559, 363, 186], "600 K": [852, 653, 455, null], "900 K": [null, null, null, null]}}, "conductivity_over_relaxation_time_1e18_per_ohm_m_s": {"300 K": [0.0076, 0.076, 0.75, 6.9], "600 K": [0.0056, 0.056, 0.56, 5.3], "900 K": [0.0044, 0.044, 0.44, 4.2]}, "conductivity_over_relaxation_time_by_axis_1e18_per_ohm_m_s": {"a": {"300 K": [0.0094, 0.093, 0.92, 8.4], "600 K": [0.0065, 0.065, 0.65, 6.0], "900 K": [0.0049, 0.049, 0.49, 4.6]}, "c": {"300 K": [0.0042, 0.042, 0.42, 4.1], "600 K": [0.0038, 0.038, 0.38, null], "900 K": [null, null, null, null]}}, "fermi_level_below_the_valence_band_top_eV": {"300 K": [-0.16, -0.1, -0.04, 0.04], "600 K": [-0.38, -0.26, -0.14, -0.01], "900 K": [-0.62, -0.44, -0.26, -0.08]}, "conductivity_mass_in_electron_masses": {"300 K": [3.7, 3.7, 3.7, 4.1], "600 K": [5.0, 5.0, 5.0, 5.3], "900 K": [6.4, 6.4, 6.4, 6.7]}, "seebeck_mass_in_electron_masses": {"300 K": [6.6, 6.6, 6.6, 6.7], "600 K": [6.3, 6.3, 6.3, 6.2], "900 K": [5.9, 5.9, 5.8, 5.8]}, "highest_power_factor_over_relaxation_time_1e10_W_per_m_K2_s": {"300 K": 18, "600 K": 28, "900 K": 31}, "doping_at_that_power_factor_per_cm3": {"300 K": 1e+21, "600 K": 1e+21, "900 K": 1e+21}, "seebeck_coefficient_at_that_power_factor_microvolt_per_K": {"300 K": 161, "600 K": 230, "900 K": 270}, "gap_of_these_bands_eV": 5.42}, "structure": {"cell": {"a": 5.382, "c": 14.412}, "sites": [["Sc", "4d", "1/3", "2/3", 0.022], ["Sc", "4d", "1/3", "2/3", 0.3116], ["In", "4c", 0, 0, 0.1426], ["O", "6f", 0.3069, 0, 0.25], ["O", "12g", 0.0339, 0.3764, 0.9177]], "relaxed_in": "r²SCAN", "starting_structure": "a calculated one from the Alexandria database"}, "ground_state": {"method": "r²SCAN", "program": "dft", "energy_above_hull_meV_per_atom": 45, "magnetic_order": "none"}, "notes_on_the_results": {"notes": ["The bands are r²SCAN's, corrected by a fit to HSE06's own levels at 33 k-points. Near the edges the fit misses a point that is left out of it by about 3 meV, on average.", "The bands have a gap of 5.42 eV, against a gap of 4.44 eV in r²SCAN with spin–orbit coupling.", "The sums count the calculated bands' states within 1.2 eV of the band edges, with BoltzTraP2's limit on the Fermi function's argument (fd._FD_XMAX) set to 60. For the second set, our script finds the mean squared velocity at each energy in bins of 0.005 meV, on up to eight randomly shifted k-meshes.", "BoltzTraP2 interpolated the bands from 540 k-points that symmetry leaves distinct, and misses further points near the edges by about 1 meV. The crystal's lattice planes lie up to 14.4 Å apart, so each k-point near a band edge was put on a line of 16 across the zone, at right angles to those planes. As a check, the sums were repeated with lines of half as many, and with a Fourier series that is smoother from one line to the next, each time with other random shifts. That changes the given tables of Seebeck coefficients and conductivities by 5% or less, with a coefficient's size taken as at least 86 μV/K and at most 500. Any that it changes by over 5%, or doesn't give, is null, as is an axis's coefficient wherever its conductivity is. So is any mass or power factor that rests on one, or itself changes by over 10%, or whose best doping isn't settled.", "The highest power factor is sought among the dopings of 10¹⁷ to 10²¹ per cm³ that give the coefficient the carriers' own sign, and leave the Fermi level within 0.5 eV of the gap. At 300, 600 and 900 K it is still rising at one of those limits."]}, "run_times": {"this_property": ["r²SCAN+SOC single point with band energies, 6 runs (30 atoms, 36 k-points): from 23 s (bands at 3 k-points) to 87 s (bands at 48 k-points) on 16 vCPUs (Intel Xeon), summing to 3.8 min.", "Gaussian-process model of a hybrid's correction to the bands, 3 runs: 1 to 2 s each on 4 vCPUs (AMD EPYC), summing to 4 s.", "HSE06+SOC single point with band energies, 4 runs (30 atoms, 9 k-points, light settings): from 99 s (bands at 6 k-points) to 7.6 min (bands at 9 k-points) on 32 vCPUs (Intel Xeon), summing to 16 min.", "r²SCAN+SOC single point with band energies, 8 runs (30 atoms, 36 k-points, bands at 60 k-points): 54 s to 3.0 min each on 16 vCPUs (Intel Xeon), summing to 12 min.", "BoltzTraP2, band interpolation and Boltzmann transport, 3 runs (30 atoms, 30 bands): from 37 s (276 irreducible k-points) to 55 s (540 irreducible k-points) on 4 vCPUs (AMD EPYC), summing to 2.2 min.", "Together these used 13 vCPU-hours."]}}